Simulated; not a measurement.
{"formula": "Pt2InGe2", "space_group": "C2/m", "property": "Bader charges", "method": {"name": "r²SCAN, with Bader's analysis of the density", "program": "our DFT code", "known_error": "In our tests on over 100 crystals, our DFT code's and VASP's mean charges of an element differed by 0.01 e in the median, and by about 0.3 e at most, in perchlorates, where our DFT code's match a calculation with all the electrons."}, "notes": ["A Bader charge is not an oxidation state: in a salt it's usually smaller, and in an alloy it also counts how the atoms share the space.", "Our own script averages the atoms' charges, and gives any maximum of the density on a bond between two like atoms of a non-metal or metalloid to those atoms.", "Electrons between the atoms, as in an electride, count as an atom's unless the density has a maximum there.", "The values leave out spin–orbit coupling."], "structure": {"cell": {"a": 5.834, "b": 7.023, "c": 4.887, "beta": 112.14}, "sites": [["Pt", "4g", 0, 0.2018, 0], ["In", "2c", 0, 0, 0.5], ["Ge", "4i", 0.399, 0, 0.2219]], "relaxed_in": "r²SCAN", "starting_structure": "a calculated one from the Alexandria database"}, "values": {"mean_charges_e": {"Pt": -0.79, "In": 0.81, "Ge": 0.39}, "mean_basin_volumes_Å3": {"Pt": 21.2, "In": 19.1, "Ge": 15.6}}, "ground_state": {"method": "r²SCAN", "program": "our DFT code", "energy_above_hull_meV_per_atom": 109, "magnetic_order": "none"}, "run_times": {"this_property": ["Our DFT code, r²SCAN single point with Bader charges (5 atoms, 968 k-points): 44 s on 4 vCPUs (Intel Xeon)."]}}